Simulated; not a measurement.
{"formula": "Y3Si", "space_group": "Pnma", "property": "surface energy and work function", "of": {"face": "(0 0 1)", "termination": "Si, with Y at 0.44 Å beneath it as cut"}, "method": {"name": "r²SCAN on a slab", "program": "dft", "known_error": "In our r²SCAN tests on four faces of Fe and Ni, work functions were 0.25 to 1.0 eV too low, and Fe's mean surface energy matched measurement; other magnets' are untested."}, "notes": ["The slab was started in the crystal's magnetic order, and no other was tried at the face.", "The surface stress is rough: in our test on one face of a metal, it went from 0.8 to 1.9 N/m with the mesh and the thickness.", "The cut breaks 19.8 Y–Y (3.49 to 3.73 Å) and 11.3 Y–Si (2.92 to 3.18 Å) bonds per nm², for the two new faces together.", "The slab is bare and stoichiometric. A learned potential (PET-OMat) chose its cut and starting positions, from which r²SCAN relaxed it. A reconstruction may have been missed, and no other thickness was tried.", "The remaining notes are on the crystal's structure and ground state.", "r²SCAN can give a metal moments that are too large, or that the real one lacks, and can choose the wrong order."], "caution": "The crystal's structure or ground state is in some doubt; see the notes after the results.", "structure": {"cell": {"a": 7.669, "b": 9.226, "c": 6.348}, "sites": [["Y", "4c", 0.0331, 0.25, 0.1347], ["Y", "8d", 0.1769, 0.0578, 0.6516], ["Si", "4c", 0.376, 0.25, 0.9346]], "relaxed_in": "r²SCAN", "starting_structure": "a calculated one from the Open Quantum Materials Database", "slab": {"atoms": 32, "thickness_A": 12.7, "surface_cell": {"a": 7.67, "b": 9.23, "gamma": 90.0}}}, "values": {"surface_energy_J_per_m2": 1.25, "work_function_eV": 3.36, "tensile_surface_stress_averaged_over_directions_N_per_m": -0.7, "outer_atoms_move_out_from_slab_middle_A": {"Si": -0.5}}, "ground_state": {"method": "r²SCAN", "program": "dft", "energy_above_hull_meV_per_atom": 24, "magnetic_order": "ferromagnetic", "kind_of_order_is_decided_in_this_method": false}, "notes_on_the_results": {"notes": ["Another cut of this face gives 1.25 J/m².", "The remaining notes are on the crystal's structure and ground state.", "The magnetic order is undecided, since the lowest states are too close to rank with confidence."]}, "run_times": {"this_property": ["The learned potential PET-OMat, first guess at the structure, which DFT may not use (16 atoms): 9 s on 4 vCPUs (AMD EPYC).", "The learned potential PET-OMat, screening and relaxations of candidate slabs, 3 runs (at most 96 atoms): from 55 s (1 face) to 4.2 min (13 faces) on 16 vCPUs, summing to 6.4 min.", "r²SCAN relaxation in a fixed cell (32 atoms, 30 k-points, spin-polarised, cell with vacuum, 4 steps): 9 s on one H100 GPU.", "r²SCAN relaxation in a fixed cell, 3 runs (32 atoms, spin-polarised, cell with vacuum): from 2.7 min (20 k-points, 6 steps) to 7.3 min (24 k-points, 6 steps) on 16 vCPUs, summing to 15 min.", "r²SCAN single point, 5 runs (spin-polarised): from 1.9 min (16 atoms, 528 k-points) to 8.8 min (32 atoms, 54 k-points, cell with vacuum) on 16 vCPUs (Intel Xeon), summing to 28 min.", "r²SCAN single point, 2 runs (16 atoms, spin-polarised): 2.4 min (486 k-points) and 8.1 min (576 k-points) on 4 vCPUs.", "Together these used 14 vCPU-hours and 9 s of an H100.", "These runs were for 4 cuts of its faces together."]}}